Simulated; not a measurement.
{"formula": "LaCu6Zn6", "space_group": "Immm", "property": "optical response and colour of a metal", "method": {"name": "r²SCAN", "program": "dft", "known_error": "In our tests on 21 metals, its reflectance near 633 nm missed the measured one by 4 percentage points in the median, but by 19 to 28 in copper, TiN and AuAl₂, and in an earlier test by 38 in VN."}, "notes": ["The spectrum is that of independent particles, without local fields or spin–orbit coupling. The free electrons' damping isn't calculated, but taken as 0.1 eV. The transitions between bands are smeared by 0.1 eV, and their lifetimes, which would smooth peaks and dips, are left out.", "A reflectance is a flat surface's at normal incidence, and the colour is that of its mirror reflection in daylight. They and ε are means over polarisations. The film is free-standing and has that mean ε, and the sunlight is AM1.5G. The sphere is far smaller than the wavelength, and a value for a range is a mean over photon energy.", "r²SCAN puts the filled d bands of Cu too high, so any transitions from them begin too low, in a true metal by some tenths of an eV. r²SCAN misplaces the f levels of La, so the transitions from or to them are unreliable.", "The lowest plasmon is taken as the first energy at which ε₁ rises through zero with an ε₂ under 2, or under 5 if that zero is sharp. The strongest peak of energy loss can lie far higher. Over 8 eV ε₁ often grazes zero, so the plasmon can be many eV wide, and another zero could have counted. Its energy hasn't been tested against measurement."], "values": {"unscreened_plasma_energy_of_free_electrons_eV": 4.41, "least_unscreened_plasma_energy_over_polarisations_eV": 4.1, "polarisation_of_plasmon_and_onset": "along b", "lowest_plasmon_eV": 12.66, "interband_onset_eV": null, "reflectance_percent": {"450 nm": 61, "550 nm": 67, "633 nm": 71, "650 nm": 71}, "permittivity_at_633_nm": {"ε1": -13, "ε2": 16}, "interband_ε2": {"0.5 eV": 178, "0.75 eV": 82, "1 eV": 37, "1.25 eV": 27, "1.5 eV": 20, "2 eV": 15, "3 eV": 8.1, "5 eV": 6.7}, "plasmonic_quality_−ε1/ε2_at_633_nm": 0.86, "colour_CIELAB": {"L*": 86, "a*": 1, "b*": 5, "C*": 6}, "sunlight_absorbed_by_an_opaque_piece_percent": 26, "daylight_through_a_10_nm_film_percent": 28, "width_of_hyperbolic_range_eV": 0.0, "absorption_of_a_small_sphere_in_water_um2_per_um3": {"400 to 700 nm": 21, "700 to 1350 nm": 3.1}, "mean_interband_ε2_from_800_to_2500_nm": 58}, "structure": {"cell": {"a": 4.859, "b": 8.725, "c": 8.877}, "sites": [["La", "2a", 0, 0, 0], ["Cu", "4h", 0, 0.2669, 0.5], ["Cu", "8k", 0.25, 0.25, 0.25], ["Zn", "4g", 0, 0.3513, 0], ["Zn", "4i", 0, 0, 0.3542], ["Zn", "4j", 0.5, 0, 0.2206]], "relaxed_in": "r²SCAN", "starting_structure": "a calculated one from the Alexandria database"}, "ground_state": {"method": "r²SCAN", "program": "dft", "energy_above_hull_meV_per_atom": 52, "magnetic_order": "none"}, "notes_on_the_results": {"notes": ["The free electrons' plasma energy is 4.41 eV (4.1 along a, 4.8 along b and 4.3 along c). The plasmon is given for light polarised along b, where the crystal conducts best. With the transitions between bands, the lowest plasmon lies at 12.66 eV, where that polarisation's ε₁ rises through zero and ε₂, with the free electrons' part, is 1.1.", "For light polarised along b, the ε₂ of the transitions between bands is already over 1 at 0.3 eV, the lowest energy that is looked at, so no onset is given. A clear window, in which it stays under 1 just above the plasmon, is looked for only where the plasmon lies under 5 eV.", "At 633 nm, by axis, ε is −16 + 19i along a, −16 + 11i along b and −9.2 + 17i along c. Depending on the polarisation, it reflects 71% along a, 77% along b and 64% along c, a contrast of 13 points.", "The absorption of a small sphere of it in water has no strong, clear peak between 0.5 and 5 eV, but rises to 80 μm² per μm³ by 5 eV. The sphere's plasmon needs ε₁ near −3.5 and a small ε₂."]}, "run_times": {"this_property": ["r²SCAN single point with independent-particle optics (13 atoms, 320 k-points, 80-point k-mesh for the optics, 171 bands, k·p interpolation between the k-points): 86 s on 4 vCPUs (AMD EPYC)."]}}